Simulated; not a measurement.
{"formula": "Tl2GaBr3", "space_group": "Immm", "property": "Bader charges", "method": {"name": "r²SCAN+rVV10, with Bader's analysis of the density", "program": "our DFT code", "known_error": "In our tests on over 100 crystals, our DFT code's and VASP's mean charges of an element differed by 0.01 e in the median, and by about 0.3 e at most, in perchlorates, where our DFT code's match a calculation with all the electrons."}, "notes": ["A Bader charge is not an oxidation state: in a salt it's usually smaller, and in an alloy it also counts how the atoms share the space.", "Our own script averages the atoms' charges, and gives any maximum of the density on a bond between two like atoms of a non-metal or metalloid to those atoms.", "The values leave out spin–orbit coupling.", "The remaining notes are on the crystal's structure and ground state.", "Without spin–orbit coupling, the gap in r²SCAN+rVV10 of a halide of Tl or Pb is typically about 10% too narrow.", "With spin–orbit coupling a gap in r²SCAN+rVV10 is usually too narrow, so it needn't be nearer the real one than the gap without."], "values": {"mean_charges_e": {"Tl": 0.66, "Ga": 0.67, "Br": -0.67}, "mean_basin_volumes_Å3": {"Tl": 32.4, "Ga": 25.0, "Br": 37.9}}, "structure": {"cell": {"a": 4.53, "b": 6.488, "c": 13.834}, "sites": [["Tl", "4i", 0, 0, 0.3302], ["Ga", "2a", 0, 0, 0], ["Br", "2d", 0.5, 0, 0.5], ["Br", "4j", 0.5, 0, 0.1533]], "relaxed_in": "r²SCAN+rVV10", "starting_structure": "a calculated one from the Alexandria database"}, "ground_state": {"method": "r²SCAN+rVV10", "program": "our DFT code", "energy_above_hull_meV_per_atom": 106, "magnetic_order": "none"}, "run_times": {"this_property": ["Our DFT code, r²SCAN+rVV10 single point with Bader charges (6 atoms, 192 k-points): 24 s on 4 vCPUs (Intel Xeon)."]}}